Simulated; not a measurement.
{"series": "the step H in the O vacancy → the vacancy + H on a nearby anion, in a cell of charge +1, at the O vacancy of amorphous InGaZn₄O₇ in a stack of amorphous Al₂O₃ on amorphous InGaZn₄O₇, by its depth at interface 1, amorphous InGaZn₄O₇ under amorphous Al₂O₃", "what_changes": "its depth, and with it the local bonds and strain, which differ from site to site", "about": "These values are gathered from the members' own records, and the series may have further members that aren't given here. A pair of members is compared in the methods that have both. The methods disagree on it if two put it in opposite orders, each by more than any stated margin, and it's otherwise too close to tell if one is within that margin. Signs are counted likewise. A percentage is null where the mean size is within the margin. Agreement between methods doesn't show that they're right.", "quantities": [{"quantity": "the barrier from the start, in eV", "methods_and_checks": ["Plane-wave PAW DFT, with waves that fade out about a cutoff of 510 eV and end at 561, the one k-point (¼, ¼, ¼) and 0.01 eV of Gaussian smearing. A learned potential proposed each route, and r²SCAN and HSE06 each relaxed its ends and its elastic band, unless a member's note says otherwise. The other hybrids are single points on HSE06's path, and the other functionals on r²SCAN's. Each member has its own lowest route, so the partner atoms can differ, as well as what the series changes. A route has a start and an end. Each is this route's own local minimum, with the reactants or the products side by side, and their lowest form can lie well under it. Against 10 measured activation energies of H₂'s reaction with dangling bonds and of the H's loss, with zero-point terms, HSE06 was 0.35 eV off on average (16% of their size). That missed our marks, but beat predicting no change between like cases. The others' mean misses were: HISS 0.36 eV (17%), r²SCAN 0.39 eV (18%). At the Si and Ge of a channel, its barriers counted from H₂ in the gas were on average 0.33 eV too low (21%), and its energies to free an H atom 0.48 eV too high (18%). Some of the measured barriers count from H₂ dissolved in the oxide, which could move that first error by 0.1 eV (6%) either way. Those are all in Si, SiGe, SiC or SiO₂, and no other material's, passivant's or step's energy was checked."], "members": [{"member": "at a depth of -0.2 Å (O215, which was bonded to two Zn, one Al and one Ga)", "note": "In HSE06 and r²SCAN an atom over 5 Å away moves by over 0.4 Å between the ends, so the energies may include a change in the stack itself.", "HSE06": 1.28, "HISS": 1.54, "r²SCAN": 1.21}, {"member": "at a depth of 1.0 Å (O248, which was bonded to two Ga and one Al)", "HSE06": 1.77, "HISS": 1.99, "r²SCAN": 1.7}, {"member": "at a depth of 2.2 Å (O123, which was bonded to four Zn)", "note": "The two paths differ in whether Zn28–Zn52 changes, so some of the functionals' spread may come from that. ", "HSE06": 1.58, "HISS": 1.88, "r²SCAN": 1.52}, {"member": "at a depth of 6.4 Å (O90, which was bonded to two Zn, one Ga and one In)", "note": "In r²SCAN another route's end, with the products placed otherwise, lies 0.55 eV under this one's, so the barrier from there is that much higher. The two paths differ in whether Zn54–O138 changes, so some of the functionals' spread may come from that.", "HSE06": 0.97, "HISS": 1.1, "r²SCAN": 0.96}], "agreement": {"margin": 0.05, "all methods": {"on_each_member's_sign": {"agree": 4, "disagree": 0}, "on_each_pair's_order": {"agree": 6, "disagree": 0}}, "HISS against HSE06": {"on_each_member's_sign": {"agree": 4, "disagree": 0}, "on_each_pair's_order": {"agree": 6, "disagree": 0}, "mean_difference": 0.227, "mean_absolute_difference_as_percent_of_the_mean_size": 16.2, "mean_absolute_difference_in_changes_between_members_as_percent_of_their_mean_size": 20.4}, "r²SCAN against HSE06": {"on_each_member's_sign": {"agree": 4, "disagree": 0}, "on_each_pair's_order": {"agree": 6, "disagree": 0}, "mean_difference": -0.0525, "mean_absolute_difference_as_percent_of_the_mean_size": 3.8, "mean_absolute_difference_in_changes_between_members_as_percent_of_their_mean_size": 7.0}}}, {"quantity": "the reverse barrier, in eV", "methods_and_checks": ["Plane-wave PAW DFT, with waves that fade out about a cutoff of 510 eV and end at 561, the one k-point (¼, ¼, ¼) and 0.01 eV of Gaussian smearing. A learned potential proposed each route, and r²SCAN and HSE06 each relaxed its ends and its elastic band, unless a member's note says otherwise. The other hybrids are single points on HSE06's path, and the other functionals on r²SCAN's. Each member has its own lowest route, so the partner atoms can differ, as well as what the series changes. A route has a start and an end. Each is this route's own local minimum, with the reactants or the products side by side, and their lowest form can lie well under it. Against 10 measured activation energies of H₂'s reaction with dangling bonds and of the H's loss, with zero-point terms, HSE06 was 0.35 eV off on average (16% of their size). That missed our marks, but beat predicting no change between like cases. The others' mean misses were: HISS 0.36 eV (17%), r²SCAN 0.39 eV (18%). At the Si and Ge of a channel, its barriers counted from H₂ in the gas were on average 0.33 eV too low (21%), and its energies to free an H atom 0.48 eV too high (18%). Some of the measured barriers count from H₂ dissolved in the oxide, which could move that first error by 0.1 eV (6%) either way. Those are all in Si, SiGe, SiC or SiO₂, and no other material's, passivant's or step's energy was checked."], "members": [{"member": "at a depth of -0.2 Å (O215, which was bonded to two Zn, one Al and one Ga)", "note": "In HSE06 and r²SCAN an atom over 5 Å away moves by over 0.4 Å between the ends, so the energies may include a change in the stack itself.", "HSE06": 1.29, "HISS": 1.28, "r²SCAN": 1.22}, {"member": "at a depth of 1.0 Å (O248, which was bonded to two Ga and one Al)", "HSE06": 1.57, "HISS": 1.69, "r²SCAN": 1.45}, {"member": "at a depth of 2.2 Å (O123, which was bonded to four Zn)", "note": "The two paths differ in whether Zn28–Zn52 changes, so some of the functionals' spread may come from that. ", "HSE06": 1.62, "HISS": 1.64, "r²SCAN": 1.57}, {"member": "at a depth of 6.4 Å (O90, which was bonded to two Zn, one Ga and one In)", "note": "In r²SCAN another route's end, with the products placed otherwise, lies 0.55 eV under this one's, so the barrier from there is that much higher. The two paths differ in whether Zn54–O138 changes, so some of the functionals' spread may come from that.", "HSE06": 1.18, "HISS": 1.25, "r²SCAN": 1.03}], "agreement": {"margin": 0.05, "all methods": {"on_each_member's_sign": {"agree": 4, "disagree": 0}, "on_each_pair's_order": {"agree": 4, "disagree": 0, "too_close_to_tell": 2}}, "HISS against HSE06": {"on_each_member's_sign": {"agree": 4, "disagree": 0}, "on_each_pair's_order": {"agree": 4, "disagree": 0, "too_close_to_tell": 2}, "mean_difference": 0.05, "mean_absolute_difference_as_percent_of_the_mean_size": 3.9, "mean_absolute_difference_in_changes_between_members_as_percent_of_their_mean_size": 27.5}, "r²SCAN against HSE06": {"on_each_member's_sign": {"agree": 4, "disagree": 0}, "on_each_pair's_order": {"agree": 5, "disagree": 0, "too_close_to_tell": 1}, "mean_difference": -0.0975, "mean_absolute_difference_as_percent_of_the_mean_size": 6.9, "mean_absolute_difference_in_changes_between_members_as_percent_of_their_mean_size": 21.9}}}, {"quantity": "the reaction energy, in eV", "methods_and_checks": ["Plane-wave PAW DFT, with waves that fade out about a cutoff of 510 eV and end at 561, the one k-point (¼, ¼, ¼) and 0.01 eV of Gaussian smearing. A learned potential proposed each route, and r²SCAN and HSE06 each relaxed its ends and its elastic band, unless a member's note says otherwise. The other hybrids are single points on HSE06's path, and the other functionals on r²SCAN's. Each member has its own lowest route, so the partner atoms can differ, as well as what the series changes. A route has a start and an end. Each is this route's own local minimum, with the reactants or the products side by side, and their lowest form can lie well under it. Against 10 measured activation energies of H₂'s reaction with dangling bonds and of the H's loss, with zero-point terms, HSE06 was 0.35 eV off on average (16% of their size). That missed our marks, but beat predicting no change between like cases. The others' mean misses were: HISS 0.36 eV (17%), r²SCAN 0.39 eV (18%). At the Si and Ge of a channel, its barriers counted from H₂ in the gas were on average 0.33 eV too low (21%), and its energies to free an H atom 0.48 eV too high (18%). Some of the measured barriers count from H₂ dissolved in the oxide, which could move that first error by 0.1 eV (6%) either way. Those are all in Si, SiGe, SiC or SiO₂, and no other material's, passivant's or step's energy was checked."], "members": [{"member": "at a depth of -0.2 Å (O215, which was bonded to two Zn, one Al and one Ga)", "note": "In HSE06 and r²SCAN an atom over 5 Å away moves by over 0.4 Å between the ends, so the energies may include a change in the stack itself.", "HSE06": -0.01, "HISS": 0.26, "r²SCAN": -0.01}, {"member": "at a depth of 1.0 Å (O248, which was bonded to two Ga and one Al)", "HSE06": 0.2, "HISS": 0.3, "r²SCAN": 0.25}, {"member": "at a depth of 2.2 Å (O123, which was bonded to four Zn)", "note": "The two paths differ in whether Zn28–Zn52 changes, so some of the functionals' spread may come from that. ", "HSE06": -0.04, "HISS": 0.23, "r²SCAN": -0.05}, {"member": "at a depth of 6.4 Å (O90, which was bonded to two Zn, one Ga and one In)", "note": "In r²SCAN another route's end, with the products placed otherwise, lies 0.55 eV under this one's, so the barrier from there is that much higher. The two paths differ in whether Zn54–O138 changes, so some of the functionals' spread may come from that.", "HSE06": -0.2, "HISS": -0.15, "r²SCAN": -0.07}], "agreement": {"margin": 0.05, "all methods": {"on_each_member's_sign": {"agree": 2, "disagree": 0, "too_close_to_tell": 2}, "on_each_pair's_order": {"agree": 3, "disagree": 0, "too_close_to_tell": 3}}, "HISS against HSE06": {"on_each_member's_sign": {"agree": 2, "disagree": 0, "too_close_to_tell": 2}, "on_each_pair's_order": {"agree": 4, "disagree": 0, "too_close_to_tell": 2}, "mean_difference": 0.173, "mean_absolute_difference_as_percent_of_the_mean_size": 153.3, "mean_absolute_difference_in_changes_between_members_as_percent_of_their_mean_size": 67.5}, "r²SCAN against HSE06": {"on_each_member's_sign": {"agree": 2, "disagree": 0, "too_close_to_tell": 2}, "on_each_pair's_order": {"agree": 4, "disagree": 0, "too_close_to_tell": 2}, "mean_difference": 0.0425, "mean_absolute_difference_as_percent_of_the_mean_size": 42.2, "mean_absolute_difference_in_changes_between_members_as_percent_of_their_mean_size": 38.2}}}]}